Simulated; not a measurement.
{"formula": "Sr3(SeO3)2I2", "space_group": "C2", "property": "electric field gradients and quadrupole couplings", "method": {"name": "r²SCAN", "program": "dft", "known_error": "In our tests on 74 crystals, 83 quadrupole couplings of various elements lay typically 10% from the measured ones, and within 25% four times in five, though small ones can be far off."}, "notes": ["The gradients are for atoms at rest. Vzz is the tensor's principal value of largest size. A coupling is the size of eQVzz/h, for the isotope's tabulated quadrupole moment Q (Stone, IAEA, INDC(NDS)-0833, 2021). A site's number counts its element's sites in the structure's order.", "Spin–orbit coupling is left out, which can move the gradients at and beside I. In our tests it moved some heavy elements' by next to nothing, and Bi's in Bi₂Se₃ by over half.", "The remaining notes are on the crystal's structure and ground state.", "The gap in r²SCAN is typically 20 to 30% too narrow, by our tests.", "With spin–orbit coupling a gap in r²SCAN is usually too narrow, so it needn't be nearer the real one than the gap without."], "values": {"sites": {"Sr1": {"Vzz_1e21_V_per_m2": 8.44, "asymmetry": 0.13, "isotope": "87Sr", "quadrupole_coupling_size_MHz": 62.2, "highest_NQR_line_MHz": 10.4}, "Sr2": {"Vzz_1e21_V_per_m2": -6.09, "asymmetry": 0.38, "isotope": "87Sr", "quadrupole_coupling_size_MHz": 44.9, "highest_NQR_line_MHz": 7.4}, "Se": {"Vzz_1e21_V_per_m2": -35.7, "asymmetry": 0.16}, "I": {"Vzz_1e21_V_per_m2": 9.74, "asymmetry": 0.61, "Vzz_axis": "at 64° to its shortest bond (to Sr)", "isotope": "127I", "quadrupole_coupling_size_MHz": 162, "highest_NQR_line_MHz": 45.7}, "O1": {"Vzz_1e21_V_per_m2": 13.9, "asymmetry": 0.28, "isotope": "17O", "quadrupole_coupling_size_MHz": 8.61, "highest_NQR_line_MHz": 2.54}, "O2": {"Vzz_1e21_V_per_m2": 13.3, "asymmetry": 0.14, "isotope": "17O", "quadrupole_coupling_size_MHz": 8.23, "highest_NQR_line_MHz": 2.46}, "O3": {"Vzz_1e21_V_per_m2": 13.5, "asymmetry": 0.08, "isotope": "17O", "quadrupole_coupling_size_MHz": 8.35, "highest_NQR_line_MHz": 2.5}}}, "structure": {"cell": {"a": 13.251, "b": 5.703, "c": 7.424, "beta": 94.01}, "sites": [["Sr", "2a", 0, 0, 0], ["Sr", "4c", 0.2114, 0.5476, 0.1864], ["Se", "4c", 0.0959, 0.5458, 0.7633], ["I", "4c", 0.1445, 0.0592, 0.3994], ["O", "4c", 0.0247, 0.5938, 0.1939], ["O", "4c", 0.1328, 0.3082, 0.8966], ["O", "4c", 0.153, 0.7674, 0.895]], "relaxed_in": "r²SCAN", "starting_structure": "a guess, made by putting other elements into another crystal's structure, and relaxing or resizing it with learned potentials"}, "ground_state": {"method": "r²SCAN", "program": "dft", "energy_above_hull_meV_per_atom": 0, "magnetic_order": "none"}, "notes_on_the_results": {"notes": ["By Löwdin's projections, I's p orbital along the axis of Vzz holds 1.76 electrons, and the two across it 1.82 each on average. These counts move charge from anions to cations, so they compare only between sites with like neighbours, and to about 0.03 electron. In our tests an imbalance of under 0.2 electron followed the gradient poorly."]}, "run_times": {"this_property": ["r²SCAN single point with electric field gradients (13 atoms, 162 k-points): 17 s on 16 vCPUs (Intel Xeon).", "r²SCAN single point (13 atoms, 162 k-points): 10 s on 16 vCPUs (AMD EPYC).", "Together these used 7.2 vCPU-minutes."]}}